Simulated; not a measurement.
{"material": "amorphous Si₆₂Al₃₈ oxynitride with 50% N", "nominal_atomic_percent": {"Al": 15.52, "N": 29.58, "O": 29.58, "Si": 25.33}, "how_its_cells_were_made": "The learned potential PET-MAD-S 1.6 cooled 6 melts of about 99 atoms (starting temperature 3700 to 4200 K) at 81 to 93 K/ps, with its pressure corrected to DFT's, to 45% of their starting temperature, and then to 300 K in a few ps. VASP, in r²SCAN+rVV10 without spin, then relaxed each glass's atoms and volume at 0 K. Springs kept the hot anions from pairing. So fast a quench leaves more disorder than a real glass has, and the composition may really crystallise or unmix.", "cell": "Number 4 of 6. One cell's values scatter about the glass's.", "atoms_in_the_cell": {"Al": 16, "N": 30, "O": 31, "Si": 26}, "structure": {"method": "A learned potential's quench, last relaxed in r²SCAN+rVV10 by our DFT code.", "cubic_cell_side_angstrom": 10.64, "positions_angstrom": {"Al": [[2.0, 4.95, 4.19], [1.87, 5.15, 9.83], [3.91, 4.39, 1.45], [0.01, 0.4, 10.55], [3.52, 2.78, 3.89], [5.55, 6.73, 6.07], [9.85, 6.68, 0.6], [4.81, 0.89, 5.12], [6.48, 2.89, 3.44], [0.58, 9.41, 4.72], [7.73, 5.25, 7.68], [5.86, 1.0, 10.08], [2.24, 2.3, 10.47], [0.04, 4.12, 7.66], [8.26, 9.5, 1.35], [2.73, 9.99, 3.36]], "N": [[0.19, 5.15, 10.52], [1.23, 9.66, 0.09], [0.92, 10.04, 2.89], [7.86, 2.25, 4.76], [4.02, 5.45, 9.17], [9.34, 5.99, 2.27], [5.01, 8.13, 5.04], [1.17, 7.27, 2.06], [2.43, 9.2, 5.22], [10.15, 2.99, 6.27], [4.25, 3.82, 7.14], [2.88, 6.57, 4.04], [5.18, 2.69, 4.86], [7.25, 1.46, 2.47], [3.72, 0.91, 6.63], [10.2, 7.94, 4.28], [7.56, 1.69, 10.19], [9.16, 10.44, 4.04], [3.66, 0.88, 3.56], [6.93, 6.73, 7.18], [9.69, 8.47, 1.19], [8.62, 6.82, 9.72], [5.75, 7.48, 9.92], [6.26, 10.63, 4.57], [3.75, 6.28, 1.19], [1.69, 4.87, 7.97], [1.84, 9.65, 7.93], [9.46, 0.6, 1.38], [8.86, 3.48, 1.13], [7.67, 8.5, 5.36]], "O": [[2.81, 1.4, 1.14], [5.5, 5.26, 5.22], [2.64, 3.93, 0.22], [3.44, 8.7, 2.47], [9.79, 0.53, 9.08], [6.71, 4.88, 9.14], [8.06, 1.64, 7.46], [2.54, 2.09, 8.76], [4.74, 2.83, 2.4], [2.97, 7.82, 9.71], [2.87, 4.14, 2.93], [7.12, 4.42, 3.08], [9.54, 5.52, 7.67], [7.13, 5.77, 0.96], [1.07, 0.62, 5.68], [7.14, 9.19, 8.06], [5.1, 2.44, 8.98], [0.53, 7.5, 9.14], [7.2, 9.57, 0.04], [0.38, 5.37, 4.21], [0.49, 2.25, 0.07], [5.27, 3.99, 0.38], [9.38, 8.07, 7.33], [5.21, 10.28, 9.2], [5.24, 0.61, 1.0], [0.12, 1.93, 3.66], [7.22, 3.87, 6.65], [9.57, 3.21, 9.02], [3.65, 6.63, 6.63], [7.43, 8.76, 2.97], [2.01, 3.17, 5.03]], "Si": [[8.69, 1.67, 8.94], [6.28, 9.09, 9.45], [0.64, 8.85, 1.51], [5.21, 4.14, 9.47], [8.74, 8.73, 4.1], [7.68, 0.8, 4.0], [10.27, 0.56, 2.91], [0.62, 2.22, 5.2], [2.37, 10.42, 6.62], [2.89, 7.16, 2.39], [4.16, 6.88, 10.26], [8.43, 2.62, 6.21], [8.13, 4.89, 1.96], [10.13, 3.64, 0.0], [1.68, 8.79, 9.31], [3.82, 2.18, 7.8], [7.78, 8.16, 7.01], [3.36, 7.7, 5.17], [3.28, 5.24, 7.6], [8.19, 1.86, 1.16], [9.76, 7.03, 8.5], [6.31, 8.98, 4.46], [10.55, 6.59, 3.25], [5.55, 3.88, 5.97], [7.07, 6.37, 10.14], [4.2, 1.31, 1.93]]}}, "density": {"method": "The volume that VASP's r²SCAN+rVV10 gave after the learned potential's quench.", "known_error": "It was 4% from the measured density (root mean square) in 45 oxide glasses and dense films.", "g_per_cm3": 2.86}, "thermal_conductivity": {"method": "Calculated by the harmonic theory of Allen and Feldman, in r²SCAN+rVV10 without spin, by our plane-wave PAW DFT code. That relaxed the cell's atoms again at its volume, to 0.003 eV/Å, and found its force constants by perturbation theory, at 500 eV and Γ. They were interpolated to 4×4×4 wavevectors, with the long-ranged forces of the Born charges. A mode's diffusivity sums its couplings to the others by the heat flux, and we gave that sum's delta function a Gaussian's standard deviation of 1.6 meV, which is four spacings of the lower half of the modes. The modes have Bose–Einstein statistics, and the structure is frozen at every temperature. Anharmonicity, the long free paths of sound waves, any electrons' heat and a film's interfaces are left out.", "known_error": "It usually reads low, and it failed its check on films. For about 55 bulk oxide glasses at room temperature, it gave a median 0.8 of the measured value, and 0.65 to 1.1 for eight in ten. About a quarter of those were measured as diffusivities, which we multiplied by our own heat capacities. For 19 oxide and nitride films the median was 0.8 too, but that range was 0.5 to 1.6, and it predicted the changes between one laboratory's films no better than assuming none. In–Zn and In–Ga–Zn oxides read 0.45 to 0.75, and no oxide of Hf or Zr could be checked. Other temperatures are nearly unchecked, and the cold values can be much lower still, as Si₃N₄'s was at 100 K.", "at_300_k_w_per_m_k": 1.19, "along_x_y_and_z_at_300_k_w_per_m_k": [1.27, 1.19, 1.12], "by_temperature_w_per_m_k": {"100 K": 0.473, "150 K": 0.736, "200 K": 0.934, "250 K": 1.08, "300 K": 1.19, "400 K": 1.34, "500 K": 1.42, "600 K": 1.48}}, "dielectric_response": {"method": "Perturbation theory in r²SCAN+rVV10 by our DFT code, on a shifted 2×2×2 mesh, with the ions' part from the harmonic modes at Γ. One soft mode can dominate that part in a cell.", "known_error": "These weren't themselves checked against measurements. In 356 oxide cells both constants were a median 2% above those of a method in VASP, whose static constant erred by about 25% against measured oxides. That one was 1.6 to 1.8 times too high for five of nine films with much La or Zr, and only 0.4 to 0.6 of the four highest measured constants, those of Nb₂O₅, SrTa₂O₆, LaLuO₃ and a bismuth borate.", "electronic_dielectric_constant": 3.28, "static_dielectric_constant": 8.11, "mean_born_charges_e": {"Al": 2.76, "N": -2.29, "O": -1.9, "Si": 3.2}}, "run_times": ["r²SCAN+rVV10 relaxation, perturbation theory with a field and Allen–Feldman sums in our DFT code (103 atoms): 381 s on 16 vCPUs (AMD EPYC)."]}